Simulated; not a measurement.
{"formula": "CoPt2Zn8", "space_group": "Immm", "property": "Bader charges", "method": {"name": "r²SCAN, with Bader's analysis of the density", "program": "our DFT code", "known_error": "In our tests on over 100 crystals, our DFT code's and VASP's mean charges of an element differed by 0.01 e in the median, and by about 0.3 e at most, in perchlorates, where our DFT code's match a calculation with all the electrons."}, "notes": ["Sites are numbered by element in the order of the structure's list, and are given only where an element's atoms differ by 0.05 e or more.", "A Bader charge is not an oxidation state: in a salt it's usually smaller, and in an alloy it also counts how the atoms share the space.", "Our own script averages the atoms' charges, and gives any maximum of the density on a bond between two like atoms of a non-metal or metalloid to those atoms.", "Electrons between the atoms, as in an electride, count as an atom's unless the density has a maximum there.", "The values leave out spin–orbit coupling.", "The remaining notes are on the crystal's structure and ground state.", "r²SCAN puts the magnetic metals Cr, Fe and Co too low in energy beside many of their compounds, so one that has been made can seem unstable, most of all where that element is among its competing phases.", "r²SCAN can give a metal moments that are too large, or that the real one lacks, and can choose the wrong order."], "values": {"mean_charges_e": {"Co": -0.11, "Pt": -1.15, "Zn": 0.3}, "charges_of_unlike_sites_e": {"Zn1": 0.19, "Zn2": 0.32, "Zn3": 0.35}, "mean_basin_volumes_Å3": {"Co": 13.1, "Pt": 20.6, "Zn": 12.5}}, "structure": {"cell": {"a": 4.144, "b": 6.806, "c": 10.967}, "sites": [["Co", "2a", 0, 0, 0], ["Pt", "4i", 0, 0, 0.288], ["Zn", "4h", 0, 0.19, 0.5], ["Zn", "4j", 0.5, 0, 0.1386], ["Zn", "8l", 0, 0.295, 0.1403]], "relaxed_in": "r²SCAN", "starting_structure": "a calculated one from the Alexandria database"}, "ground_state": {"method": "r²SCAN", "program": "our DFT code", "energy_above_hull_meV_per_atom": 42, "magnetic_order": "antiferromagnetic"}, "run_times": {"this_property": ["Our DFT code, r²SCAN single point with Bader charges (22 atoms, 320 k-points, spin-polarised): 2.4 min on 16 vCPUs (AMD EPYC)."]}}